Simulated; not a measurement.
{"formula": "BaSr3N2H2", "space_group": "Cm", "property": "orbital make-up of the electronic states", "method": {"name": "r²SCAN, with Löwdin's projections of the states", "program": "our DFT code", "known_error": "In our tests on 61 crystals, our DFT code and VASP agreed within 0.05 eV on a centre and 1 point on a share nine times in ten, but another choice of orbitals often changes a share by 10 to 60% of itself, and typically moves a centre by 0.1 eV, or by 0.3 for an early metal's d and 0.7 for a metal's p."}, "notes": ["Our DFT code projects the states on free atoms' orbitals, made orthogonal by Löwdin's method, and our own script averages over energy, so counts and shares are approximate.", "A shell's centre is the mean energy of the middle 80% of its filled states, over all its element's atoms, and its marks are the means around their 10% and 90% points. Its count includes its share of the bonds, so a formally empty shell has one too.", "What a shell has below the lowest energy that is counted, as in the 2s bands of N, O and F, is left out, so its count can be short.", "Energies are from the valence-band top, and states are counted down to −12 eV, or −17 for Ba 5p. A shell may have gaps between its marks, so its centre is a mean and needn't be a level. Weight in a distant band can pull a mark far out, and the centre too.", "The shares of the highest filled and the lowest empty state are means over any states that are degenerate with them. Those within 0.3 eV can differ, since a flatter band nearby can outweigh that state.", "The rest of the states lies in shells that aren't named, such as most elements' outer s, or in no orbital, as between the atoms. Most metals' empty p shells aren't projected on, so their neighbours' counts and shares take in part of that weight.", "The empty d shells of Ba and Sr are projected on for the shares, and not for the counts.", "The d shells of Ba and Sr are wide enough to take in part of the neighbours' states, so their weight in the filled states can be too high.", "These states are calculated without spin–orbit coupling, which would split Ba 5p.", "The remaining notes are on the crystal's structure and ground state.", "The gap in r²SCAN is typically 20 to 30% too narrow, by our tests."], "values": {"filled_shells": {"Ba 5p": {"electrons_per_atom": 5.9, "centre_eV": -12.23, "lower_mark_eV": -13.0, "upper_mark_eV": -10.6}, "N 2p": {"electrons_per_atom": 4.8, "centre_eV": -0.38, "lower_mark_eV": -0.9, "upper_mark_eV": -0.1}, "H 1s": {"electrons_per_atom": 1.6, "centre_eV": -2.94, "lower_mark_eV": -3.5, "upper_mark_eV": -2.0}}, "shares_within_0.3_eV_of_the_valence_band_top_percent": {"N 2p": 73, "Sr 4d": 14, "Ba 5d": 6, "H 1s": 2, "the rest": 5}, "shares_within_0.3_eV_of_the_conduction_band_bottom_percent": {"Sr 4d": 44, "Ba 5d": 38, "N 2p": 5, "the rest": 12}, "shares_of_the_highest_filled_state_percent": {"N 2p": 73, "Sr 4d": 9, "H 1s": 7, "Ba 5d": 5, "the rest": 6}, "shares_of_the_lowest_empty_state_percent": {"Sr 4d": 44, "Ba 5d": 37, "N 2p": 4, "the rest": 15}}, "structure": {"cell": {"a": 13.107, "b": 3.845, "c": 6.686, "beta": 100}, "sites": [["Ba", "2a", 0, 0, 0], ["Sr", "2a", 0.2195, 0, 0.7386], ["Sr", "2a", 0.507, 0, 0.5016], ["Sr", "2a", 0.7205, 0, 0.2436], ["N", "2a", 0.1113, 0, 0.3752], ["N", "2a", 0.6162, 0, 0.869], ["H", "2a", 0.3501, 0, 0.1414], ["H", "2a", 0.8573, 0, 0.6011]], "relaxed_in": "r²SCAN", "starting_structure": "a calculated one, made by putting other elements into a structure from the Materials Project or the Crystallography Open Database and relaxing it with the learned potential PET-OMat"}, "ground_state": {"method": "r²SCAN", "program": "our DFT code", "energy_above_hull_meV_per_atom": 11, "magnetic_order": "none"}, "notes_on_the_results": {"notes": ["The highest energy at which Ba 5p holds most of the states is −11.79 eV, and the next band begins 0.90 eV above that."]}, "run_times": {"this_property": ["Our DFT code, r²SCAN single point with density of states, 2 runs (8 atoms, 196 k-points, 2,025-point k-mesh for the density of states): 27 to 46 s each on 16 vCPUs.", "Of these, the runs added for the analysis of the shells (methods run: r²SCAN) used 12 vCPU-minutes.", "Of these, the runs added for the analysis of the band edges (methods run: r²SCAN) used 7.2 vCPU-minutes.", "A calculation may also rest on runs that weren't added for it."]}}